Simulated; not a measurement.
{"material": "amorphous SiO₂/largely crystalline HfO₂ with an oxide layer of 75% Ac and 25% Eu", "family": "dipole layers between amorphous silica and largely crystalline hafnia", "design": {"dopant": "Eu", "codopant": "Ac", "share": 75}, "added_cations_1e14_per_cm2": {"Ac": 5.44, "Eu": 1.81}, "method": "Learned potentials made this structure. NEP89 quenched the two films, and PET-MAD relaxed them, and then, with every mass set to 25 u, melted the middle of the stack at 5000 K, held it at 3200 K for 4.5 ps, cooled it to 1400 K in 9 ps and then to 100 K, and relaxed it. r²SCAN in VASP at 420 eV (PAW, Γ point, dipole correction) then relaxed it for up to 12 steps, towards 0.12 eV/Å. Atoms tagged 0 stayed where the potentials put them, and those tagged 2 moved as one body. A threshold shift is the vacuum step of a blank, which is the same stack with a layer of HfO₂, less this stack's. The learned potential is poor for open 4f shells, so it melted Y in place of Eu, and only the DFT relaxation tells the two apart. There Eu is trivalent, with its 4f electrons held in the core, so their levels are left out of the gap. Our DFT code has no PAW file of Eu, Gd or Yb with 4f in the core, so VASP calculated these cells. The undoped ones are our DFT code's.", "check_against_measurements": "This method missed its check: for six elements, differences between mean shifts were 0.32 V off, where 0.25 was allowed and predicting no change gives 0.44. That supports a large change's direction, and not its size. The other quantities are unchecked. No measured shift was compared for Ac. No measured shift was compared for Eu.", "limits": "There is no silicon channel, gate metal or fixed charge, and the layer was put at the interface by hand. The potentials have no explicit long-range electrostatics. PET-MAD's energies favour large dipoles more than r²SCAN's do, so it probably exaggerates differences between layers. The slab's free faces can set its gap. The melt's height is fixed by an assumed volume for each oxide, which the added thickness mostly repeats.", "note": "This is one small glass. Its step scatters from glass to glass by 0.6 to 1.2 V, depending on the layer, so only the mean of many is a prediction. A state's shares are of its weight inside VASP's PAW spheres, and another division would give other shares.", "zero_of_the_shifts": "The blank only adds HfO₂ to HfO₂, which should shift nothing, yet its vacuum step lies 0.26 ± 0.05 V from that of the stack with no layer, for an unknown cause. So the zero of these shifts is unsure by about that much, and those from the blank were mostly more negative than the measured ones.", "threshold_shift_of_all_cells_V": {"mean": -0.591, "standard_error": 0.068, "cells": 127, "mean_from_the_stack_with_no_layer": -0.326}, "r2SCAN": {"vacuum_step_hafnia_less_silica_eV": -1.511, "slab_gap_eV": 3.831, "highest_filled_state_shares": {"Si": 0.0, "O": 0.9, "Hf": 0.02, "Ac": 0.06, "Eu": 0.02}, "lowest_empty_state_shares": {"Si": 0.0, "O": 0.15, "Hf": 0.85, "Ac": 0.0, "Eu": 0.0}, "threshold_shift_V": 0.55, "largest_force_left_eV_per_angstrom": 1.475, "dopants": {"Ac": {"effective_coordination_number": 5.65, "oxygen_bond_angstrom": 2.573, "share_of_its_oxygens_on_Si": 0.59, "share_of_its_oxygens_on_Hf": 0.48}, "Eu": {"effective_coordination_number": 5.64, "oxygen_bond_angstrom": 2.335, "share_of_its_oxygens_on_Si": 0.42, "share_of_its_oxygens_on_Hf": 0.67}}, "Si_O_Si_bridges": 39, "oxygens_on_one_Si": 18, "O_O_bonds": 0}, "structure_from_the_learned_potentials": {"cell_angstrom": [10.5, 10.5, 29.0], "elements": "Si O Si O O Si Si O Si O O O O Si O Si O O O O Si O Si O O Si Si Si O O O O Si O O Si O O O Si O O O Si O Si O O O O O O O Si Si O O O O O O O Si Si Si O Si O O Si O O Hf Hf Hf Hf Hf O O O Hf Hf O Hf Hf O O O O O O Hf O O O O O O Hf Hf O Hf O O O O O O Hf O O O Hf O Hf O Hf Hf O O O O O Hf O Hf O O O O O Hf Hf O Hf Hf O O O O O O O O O Ac Ac Ac Ac Eu O O Eu Ac O O O O O O O Ac O O", "tags": "11110010100100000000010111100001010100101010001010110011000111111111001122212222211122112112121211111212111212122212112122121212122112212111212211111111111111111111", "positions_angstrom": [[6.915, 4.738, 8.818], [1.282, 7.758, 20.308], [2.406, 0.759, 19.084], [2.106, 9.58, 13.589], [0.617, 8.298, 5.502], [5.634, 7.336, 8.183], [8.08, 3.868, 11.552], [6.863, 6.361, 8.632], [2.483, 8.194, 12.804], [8.092, 10.269, 7.579], [0.619, 5.64, 5.638], [4.611, 10.346, 10.403], [3.835, 1.949, 5.012], [0.667, 4.243, 6.468], [4.625, 6.351, 7.357], [8.202, 0.136, 5.984], [4.425, 3.103, 7.254], [7.179, 9.641, 5.172], [0.771, 4.534, 8.066], [8.822, 2.155, 8.213], [4.677, 1.736, 8.092], [5.466, 4.385, 9.471], [8.435, 2.931, 6.846], [2.716, 8.845, 9.123], [3.166, 7.254, 13.912], [3.998, 3.862, 10.034], [3.04, 0.308, 14.26], [1.352, 7.004, 6.098], [7.817, 1.752, 5.861], [5.42, 7.312, 5.011], [9.778, 3.491, 6.146], [3.866, 3.644, 11.608], [3.579, 0.453, 5.655], [10.04, 0.184, 11.983], [2.006, 3.444, 6.035], [3.969, 8.94, 10.162], [9.753, 10.49, 5.504], [1.272, 7.04, 7.732], [5.1, 7.864, 9.618], [5.799, 8.831, 5.577], [3.239, 9.828, 18.923], [2.869, 7.014, 5.55], [6.647, 3.381, 12.018], [7.788, 0.97, 8.627], [6.238, 1.427, 8.416], [0.658, 9.84, 6.0], [8.002, 4.434, 9.993], [2.009, 0.063, 5.445], [0.408, 5.952, 10.331], [0.725, 9.852, 7.609], [8.005, 0.594, 10.164], [9.089, 2.56, 11.631], [3.978, 0.544, 7.233], [3.627, 3.347, 5.858], [0.036, 7.392, 10.987], [0.21, 8.453, 9.766], [5.976, 8.555, 7.17], [4.214, 4.76, 5.259], [7.401, 4.099, 7.369], [1.131, 7.603, 12.182], [7.631, 0.519, 12.742], [3.984, 2.262, 9.493], [3.043, 6.842, 15.486], [1.223, 4.709, 9.605], [8.681, 0.966, 11.6], [8.676, 5.076, 12.454], [1.234, 8.544, 8.532], [9.134, 7.753, 11.744], [4.566, 9.791, 5.094], [4.319, 6.324, 5.754], [2.921, 1.547, 13.228], [2.86, 4.898, 9.496], [6.788, 4.173, 22.458], [9.376, 2.419, 23.556], [4.125, 9.422, 23.549], [2.257, 7.872, 18.502], [9.378, 9.419, 23.554], [8.229, 0.673, 23.982], [5.379, 5.92, 21.973], [2.657, 5.922, 22.169], [1.542, 4.172, 22.46], [5.237, 5.872, 19.902], [4.586, 6.958, 16.045], [7.939, 4.11, 18.481], [9.375, 5.918, 23.556], [5.419, 4.175, 23.932], [9.135, 5.873, 18.214], [6.603, 4.255, 20.356], [0.169, 7.674, 23.922], [4.142, 4.318, 19.441], [1.244, 4.049, 20.254], [1.542, 7.673, 22.452], [4.06, 7.476, 19.419], [8.227, 4.172, 23.984], [6.465, 5.766, 18.3], [0.168, 4.168, 23.93], [7.816, 4.237, 16.385], [8.719, 9.332, 18.339], [10.178, 9.346, 19.872], [10.473, 2.395, 19.762], [1.355, 0.587, 20.345], [6.791, 7.667, 22.454], [0.813, 9.302, 18.193], [2.655, 2.424, 22.172], [7.413, 0.666, 16.525], [6.737, 5.798, 14.28], [6.252, 0.606, 20.229], [0.13, 2.414, 21.974], [5.296, 2.633, 19.911], [7.909, 5.918, 22.162], [6.498, 7.702, 20.236], [5.376, 2.43, 21.973], [6.792, 0.672, 22.454], [2.654, 9.423, 22.161], [7.625, 0.597, 18.505], [5.418, 0.674, 23.921], [9.171, 9.383, 13.396], [5.109, 9.296, 19.834], [8.229, 7.665, 23.982], [6.63, 2.481, 18.47], [7.904, 2.424, 22.168], [2.978, 7.676, 23.979], [9.219, 0.722, 19.956], [4.125, 2.424, 23.559], [4.748, 4.149, 16.478], [1.539, 0.672, 22.455], [6.174, 9.435, 18.214], [2.978, 0.671, 23.98], [1.476, 6.023, 18.364], [0.127, 9.423, 21.968], [5.419, 7.673, 23.925], [7.847, 7.496, 18.5], [6.079, 5.514, 16.13], [2.978, 4.176, 23.989], [4.127, 5.923, 23.558], [0.038, 5.804, 19.814], [5.378, 9.418, 21.966], [10.14, 8.131, 14.648], [2.294, 8.003, 16.396], [3.688, 1.697, 19.326], [0.134, 5.918, 21.975], [9.289, 4.066, 19.984], [0.169, 0.667, 23.928], [7.901, 9.42, 22.172], [4.603, 10.414, 14.219], [5.123, 1.533, 12.008], [1.012, 2.822, 12.672], [2.664, 3.938, 17.403], [9.292, 5.785, 14.901], [8.852, 2.18, 15.737], [9.271, 7.545, 20.061], [1.406, 1.739, 18.216], [0.718, 9.595, 15.94], [6.816, 6.75, 12.181], [2.335, 0.562, 15.675], [9.692, 0.277, 14.853], [7.478, 7.321, 16.508], [3.593, 8.3, 11.632], [0.957, 3.441, 10.522], [9.219, 2.437, 17.965], [2.229, 5.47, 15.614], [6.179, 9.255, 15.624], [10.194, 3.547, 14.648], [7.381, 8.512, 13.658]]}, "structure_after_r2SCAN": {"cell_angstrom": [10.5, 10.5, 29.0], "elements": "Si O Si O O Si Si O Si O O O O Si O Si O O O O Si O Si O O Si Si Si O O O O Si O O Si O O O Si O O O Si O Si O O O O O O O Si Si O O O O O O O Si Si Si O Si O O Si O O Hf Hf Hf Hf Hf O O O Hf Hf O Hf Hf O O O O O O Hf O O O O O O Hf Hf O Hf O O O O O O Hf O O O Hf O Hf O Hf Hf O O O O O Hf O Hf O O O O O Hf Hf O Hf Hf O O O O O O O O O Ac Ac Ac Ac Eu O O Eu Ac O O O O O O O Ac O O", "tags": "11110010100100000000010111100001010100101010001010110011000111111111001122212222211122112112121211111212111212122212112122121212122112212111212211111111111111111111", "positions_angstrom": [[7.0, 4.736, 8.816], [0.512, 6.508, 19.849], [1.632, -0.402, 18.616], [2.014, 9.213, 13.623], [0.617, 8.298, 5.502], [5.634, 7.336, 8.183], [8.362, 3.554, 11.386], [6.863, 6.361, 8.632], [2.237, 7.932, 12.646], [8.092, 10.269, 7.579], [0.619, 5.64, 5.638], [4.499, 10.274, 10.49], [3.835, 1.949, 5.012], [0.667, 4.243, 6.468], [4.625, 6.351, 7.357], [8.202, 0.136, 5.984], [4.425, 3.103, 7.254], [7.179, 9.641, 5.172], [0.771, 4.534, 8.066], [8.822, 2.155, 8.213], [4.677, 1.736, 8.092], [5.572, 4.415, 9.539], [8.435, 2.931, 6.846], [2.575, 8.834, 9.197], [2.739, 6.7, 13.559], [4.081, 3.85, 10.046], [2.907, 0.046, 14.12], [1.352, 7.004, 6.098], [7.817, 1.752, 5.861], [5.42, 7.312, 5.011], [9.778, 3.491, 6.146], [3.986, 3.74, 11.633], [3.579, 0.453, 5.655], [9.62, -0.535, 11.824], [2.006, 3.444, 6.035], [3.871, 8.877, 10.177], [9.753, 10.49, 5.504], [1.272, 7.04, 7.732], [5.012, 7.824, 9.59], [5.799, 8.831, 5.577], [2.485, 8.681, 18.461], [2.869, 7.014, 5.55], [6.801, 3.241, 11.608], [7.788, 0.97, 8.627], [6.238, 1.427, 8.416], [0.658, 9.84, 6.0], [8.204, 4.418, 9.913], [2.009, 0.063, 5.445], [0.544, 5.8, 10.332], [0.725, 9.852, 7.609], [7.792, 0.553, 10.185], [9.275, 2.184, 11.517], [3.978, 0.544, 7.233], [3.627, 3.347, 5.858], [-0.156, 7.178, 10.78], [-0.048, 8.26, 9.582], [5.976, 8.555, 7.17], [4.214, 4.76, 5.259], [7.401, 4.099, 7.369], [0.781, 7.718, 12.01], [7.515, 0.695, 12.917], [4.052, 2.268, 9.519], [2.553, 6.005, 15.023], [1.325, 4.576, 9.575], [8.558, 0.673, 11.645], [8.943, 4.577, 12.504], [1.143, 8.522, 8.527], [8.872, 7.188, 11.428], [4.566, 9.791, 5.094], [4.319, 6.324, 5.754], [2.634, 1.333, 13.184], [2.949, 4.837, 9.427], [5.963, 2.978, 21.938], [8.55, 1.225, 23.037], [3.3, 8.228, 23.029], [1.489, 6.657, 18.059], [8.552, 8.225, 23.034], [7.403, -0.521, 23.462], [4.554, 4.726, 21.454], [1.832, 4.727, 21.649], [0.716, 2.978, 21.94], [4.444, 4.68, 19.344], [4.056, 5.954, 15.628], [7.162, 2.935, 17.966], [8.549, 4.724, 23.036], [4.594, 2.981, 23.413], [8.379, 4.702, 17.759], [5.785, 3.059, 19.85], [-0.656, 6.48, 23.403], [3.414, 3.127, 18.819], [0.448, 2.887, 19.784], [0.716, 6.479, 21.933], [3.288, 6.308, 18.953], [7.402, 2.978, 23.464], [5.719, 4.624, 17.792], [-0.657, 2.974, 23.41], [7.115, 3.18, 15.935], [7.908, 8.179, 18.022], [9.399, 8.171, 19.393], [9.679, 1.241, 19.241], [0.599, -0.568, 19.88], [5.965, 6.473, 21.934], [0.064, 8.093, 17.78], [1.829, 1.23, 21.653], [6.973, -0.51, 16.048], [6.261, 5.07, 13.885], [5.48, -0.549, 19.74], [-0.695, 1.22, 21.454], [4.512, 1.443, 19.373], [7.084, 4.724, 21.643], [5.7, 6.525, 19.746], [4.55, 1.236, 21.453], [5.966, -0.522, 21.935], [1.829, 8.229, 21.641], [6.983, -0.464, 17.977], [4.592, -0.52, 23.402], [9.019, 8.534, 13.162], [4.374, 8.14, 19.279], [7.403, 6.471, 23.462], [5.806, 1.319, 17.912], [7.079, 1.23, 21.648], [2.153, 6.482, 23.46], [8.498, -0.417, 19.506], [3.3, 1.23, 23.039], [4.084, 3.104, 15.539], [0.714, -0.522, 21.935], [5.41, 8.346, 17.683], [2.153, -0.524, 23.46], [0.61, 4.893, 17.753], [-0.698, 8.229, 21.449], [4.594, 6.478, 23.406], [7.102, 6.336, 18.093], [5.486, 4.461, 15.576], [2.152, 2.981, 23.47], [3.301, 4.729, 23.039], [-0.727, 4.619, 19.3], [4.552, 8.224, 21.446], [9.923, 7.329, 14.454], [1.817, 7.052, 16.061], [2.859, 0.589, 18.836], [-0.691, 4.723, 21.456], [8.497, 2.907, 19.491], [-0.657, -0.527, 23.408], [7.076, 8.225, 21.652], [4.462, 10.152, 13.987], [5.093, 1.466, 12.07], [1.037, 3.07, 12.732], [2.001, 2.705, 16.587], [8.978, 5.056, 15.031], [8.234, 1.234, 14.989], [8.524, 6.351, 19.604], [0.566, 0.407, 17.676], [0.519, 9.037, 15.729], [6.538, 6.034, 11.856], [2.273, 0.221, 15.603], [9.516, -0.541, 14.586], [6.94, 6.28, 16.133], [3.418, 8.123, 11.575], [1.104, 3.265, 10.436], [8.38, 1.274, 17.533], [1.715, 4.65, 14.86], [5.586, 8.224, 15.129], [10.073, 2.725, 14.908], [7.148, 7.96, 13.297]]}, "run_times": ["melt and quench of 2 cells with the learned potential PET-MAD, 64 runs (164 atoms): 3,180 to 7,196 s each on 4 vCPUs (AMD EPYC).", "r²SCAN relaxation in VASP, 128 runs (164 atoms): 1,221 to 12,076 s each on 16 vCPUs (AMD EPYC, Intel Xeon).", "HSE06 single point in VASP, 4 runs (164 atoms): 1,514 to 2,201 s each on 16 vCPUs (AMD EPYC)."]}